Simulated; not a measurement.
{"material": "amorphous B₄₂Si₂₉H₁₆N₁₃ at 2.162 g/cm³", "nominal_atomic_percent": {"B": 42.0, "H": 16.0, "N": 13.0, "Si": 29.0}, "how_its_cells_were_made": "Learned potentials (NEPs) cooled 6 melts of about 113 atoms (starting temperature 2700 to 3100 K) at 5.8 to 26 K/ps, at the stated density. Of several coolings of each, the amorphous one of lowest energy was annealed by the learned potential PET-MAD. The amorphous ones were 6 from NEP89. VASP, in r²SCAN+rVV10 without spin, then relaxed each glass's atoms at 0 K. Springs hindered gas molecules from forming while it was hot. The density is an input. So fast a quench leaves far more dangling bonds than a real film has, and the composition may really crystallise or unmix.", "cell": "Number 4 of 6. One cell's values scatter about the glass's.", "atoms_in_the_cell": {"B": 47, "H": 18, "N": 15, "Si": 33}, "structure": {"method": "A learned potential's quench, last relaxed in r²SCAN+rVV10 by our DFT code.", "cubic_cell_side_angstrom": 10.85, "positions_angstrom": {"B": [[10.39, 5.54, 3.94], [3.46, 3.9, 1.01], [4.12, 3.37, 7.01], [4.99, 7.56, 5.77], [8.11, 4.22, 5.59], [2.74, 1.34, 6.97], [7.85, 7.03, 3.82], [1.95, 3.46, 5.71], [4.93, 1.3, 8.14], [8.26, 9.71, 7.68], [1.32, 2.48, 2.14], [3.45, 0.65, 0.17], [1.64, 8.34, 9.38], [3.5, 5.45, 5.68], [3.17, 2.39, 10.8], [2.75, 2.63, 3.3], [7.97, 3.8, 3.76], [4.78, 1.76, 0.56], [8.82, 1.36, 1.63], [9.56, 4.05, 4.54], [9.27, 6.42, 2.86], [9.3, 0.21, 8.04], [9.41, 4.52, 2.84], [0.14, 8.78, 8.62], [1.87, 1.28, 0.9], [9.48, 6.91, 4.58], [8.34, 0.46, 0.29], [4.56, 2.52, 3.36], [3.89, 0.83, 3.06], [5.28, 1.56, 2.2], [9.39, 0.61, 9.74], [1.16, 10.08, 9.27], [0.15, 10.46, 7.83], [9.06, 2.48, 9.4], [1.89, 3.27, 0.73], [6.94, 7.55, 7.42], [2.17, 4.03, 2.29], [9.8, 9.29, 7.41], [2.94, 10.79, 1.8], [9.62, 1.77, 0.07], [5.02, 3.18, 1.68], [4.61, 0.2, 1.39], [9.69, 5.46, 5.59], [6.25, 9.82, 6.07], [3.39, 7.85, 8.93], [2.04, 1.03, 2.75], [3.86, 3.95, 2.71]], "H": [[7.42, 8.1, 3.49], [4.25, 4.93, 3.25], [5.76, 7.32, 0.87], [5.99, 3.79, 1.38], [2.42, 2.65, 4.43], [6.89, 6.27, 4.11], [5.12, 2.67, 4.4], [6.59, 9.06, 10.0], [3.88, 4.89, 0.32], [3.2, 2.66, 9.63], [6.41, 1.13, 2.4], [5.18, 9.13, 4.38], [5.36, 10.14, 1.24], [5.61, 10.79, 6.41], [7.14, 5.08, 5.57], [4.3, 8.26, 1.52], [5.62, 2.11, 10.6], [4.1, 0.21, 4.06]], "N": [[3.92, 6.45, 9.1], [7.61, 2.57, 9.28], [3.96, 6.74, 5.12], [5.23, 2.64, 7.68], [7.94, 3.22, 6.69], [2.9, 2.71, 6.58], [2.29, 4.79, 5.21], [6.92, 9.13, 7.45], [6.39, 4.97, 8.5], [5.86, 0.43, 8.89], [5.51, 8.8, 5.28], [4.23, 4.78, 6.75], [3.61, 0.79, 7.96], [4.15, 9.08, 8.89], [5.58, 7.1, 7.01]], "Si": [[1.61, 8.68, 5.65], [0.61, 0.73, 4.18], [10.15, 8.65, 5.38], [1.41, 7.43, 7.56], [1.0, 4.14, 10.01], [10.57, 3.42, 8.27], [9.52, 10.07, 1.47], [0.36, 0.2, 0.04], [6.79, 3.38, 7.98], [7.74, 1.88, 3.23], [6.92, 1.15, 10.01], [8.94, 1.68, 6.53], [5.81, 9.56, 8.85], [5.0, 5.78, 7.88], [7.08, 6.69, 0.57], [2.71, 7.46, 4.04], [8.04, 6.58, 5.92], [1.37, 0.06, 6.28], [1.53, 5.43, 3.71], [7.8, 0.29, 4.95], [9.78, 5.58, 9.35], [1.78, 7.48, 0.42], [9.64, 10.26, 3.82], [2.74, 5.73, 10.14], [10.8, 5.56, 7.26], [10.84, 2.66, 5.32], [7.48, 6.21, 9.12], [9.07, 7.74, 1.28], [10.51, 7.56, 10.29], [10.2, 2.83, 1.88], [3.11, 10.53, 9.21], [7.49, 5.35, 2.55], [2.97, 8.72, 2.01]]}}, "density": {"method": "It's an input.", "g_per_cm3": 2.16}, "pressure": {"method": "The static pressure at that density, in r²SCAN+rVV10 by our DFT code.", "known_error": "It was within 1.5 GPa of VASP's in 19 films. It depends on the quench, and isn't a prediction of a deposited film's stress.", "gpa": -1.1}, "thermal_conductivity": {"method": "Calculated by the harmonic theory of Allen and Feldman, in r²SCAN+rVV10 without spin, by our plane-wave PAW DFT code. That relaxed the cell's atoms again at its volume, to 0.003 eV/Å, and found its force constants by perturbation theory, at 500 eV and the k-point (¼, ¼, ¼). They were interpolated to 4×4×4 wavevectors. The long-ranged forces of the Born charges are left out in this cell, and the levels there are smeared by 0.05 eV. A mode's diffusivity sums its couplings to the others by the heat flux, and we gave that sum's delta function a Gaussian's standard deviation of 1.7 meV, which is four spacings of the lower half of the modes. The modes have Bose–Einstein statistics, and the structure is frozen at every temperature. Anharmonicity, the long free paths of sound waves, any electrons' heat and a film's interfaces are left out.", "known_error": "It failed its check, and can read far too low. For 17 films of silicon nitride, silicon and carbon at room temperature, it gave a median 0.7 of the measured value, and 0.4 to 1.0 for eight in ten. It told them apart no better than one constant does. Hydrogenated silicon came out at a third of the measured value, and a bulk diamond-like carbon at under a tenth. Three carbon films read 0.8 to 1.5 at room temperature, and 0.4 to 0.9 at 100 K.", "cautions": ["Some of these results are doubtful; see the notes after them."], "at_300_k_w_per_m_k": 0.714, "along_x_y_and_z_at_300_k_w_per_m_k": [0.676, 0.812, 0.652], "by_temperature_w_per_m_k": {"100 K": 0.344, "150 K": 0.495, "200 K": 0.597, "250 K": 0.666, "300 K": 0.714, "400 K": 0.772, "500 K": 0.805, "600 K": 0.824}, "notes_on_the_results": {"cautions": ["In this cell, halving or doubling the Gaussian changes the value at 100 K by 15%.", "Its response to a field was very uneven, or off by over 10% by the program's estimate, so it was run again without the field."]}}, "run_times": ["r²SCAN+rVV10 relaxation, perturbation theory with a field and Allen–Feldman sums in our DFT code (113 atoms): 651 s on 16 vCPUs (AMD EPYC).", "r²SCAN+rVV10 relaxation, perturbation theory and Allen–Feldman sums in our DFT code (113 atoms): 638 s on 16 vCPUs (AMD EPYC)."]}